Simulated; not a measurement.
{"formula": "Ni2HTeO6", "space_group": "P1", "property": "magnetic ordering temperature, exchange couplings and magnons", "method": {"name": "r²SCAN+U (U = 2.4 eV on Ni) fit to collinear orders' energies, with a classical Monte Carlo", "program": "The DFT code and UppASD 6.0.2", "known_error": "On oxides and fluorides with a U it was mostly too low, and came within a quarter of the measured ordering temperature for 7 of 9 in our first test but only 1 of 11 in a second, where it gave 0.1 to 2 times the measured one, and it was far too high for a ferromagnetic iodide."}, "notes": ["The couplings are from the energies of collinear orders, with the relaxed crystal held. 28 runs were made, in cells of up to 20 atoms. The k-meshes have 90 to 180 points.", "The magnons are from linear spin-wave theory without anisotropy.", "The Curie–Weiss temperature is much rougher than an ordering temperature, and can have the wrong sign where couplings compete.", "A coupling's neighbours are the number of such pairs that an atom of its first site has, on average.", "With a U the couplings and magnons may still be too strong. Classical spins order too low, which can hide that in the temperature.", "An element's sites are numbered as they come in the structure.", "The values leave out spin–orbit coupling.", "The remaining notes are on the crystal's structure and ground state.", "In our tests on oxides of divalent Mn or Ni, the gap in r²SCAN with a U was mostly too narrow, by up to 1.8 eV.", "r²SCAN+U can choose the wrong magnetic order, or give one to a crystal that really has none."], "caution": "Some of these results are doubtful; see the notes after them.", "structure": {"cell": {"a": 4.903, "b": 5.102, "c": 5.464, "alpha": 63.99, "beta": 89.53, "gamma": 60.98}, "sites": [["Ni", "1a", 0, 0, 0], ["Ni", "1a", 0.4673, 0.0499, 0.4532], ["H", "1a", 0.392, 0.522, 0.7057], ["Te", "1a", 0.7917, 0.4082, 0.4036], ["O", "1a", 0.0806, 0.2093, 0.2108], ["O", "1a", 0.1859, 0.2143, 0.6678], ["O", "1a", 0.4047, 0.5291, 0.2003], ["O", "1a", 0.5852, 0.5346, 0.6937], ["O", "1a", 0.7173, 0.8615, 0.2277], ["O", "1a", 0.8322, 0.9707, 0.6583]], "relaxed_in": "r²SCAN+U (U = 2.4 eV on Ni)", "starting_structure": "a calculated one from the Alexandria database"}, "values": {"neel_temperature_K": 90, "mean_field_temperature_K": 141, "curie_weiss_temperature_K": 27, "model_keeps_the_order": true, "magnon_bandwidth_meV": 92, "fastest_magnon_speed_km_per_s": 11, "slowest_magnon_speed_km_per_s": 5.9, "mean_spins_with_what_they_induce_μB": {"Ni1": 2.0, "Ni2": 1.0}, "chief_couplings": [{"pair": "Ni1–Ni2", "distance_Å": 3.56, "neighbours": 1, "spins": "parallel", "J_meV": 2.9}, {"pair": "Ni1–Ni2", "distance_Å": 3.58, "neighbours": 1, "spins": "parallel", "J_meV": 1.2}, {"pair": "Ni1–Ni2", "distance_Å": 3.7, "neighbours": 1, "spins": "opposed", "J_meV": -6.2}, {"pair": "Ni1–Ni2", "distance_Å": 3.74, "neighbours": 1, "spins": "parallel", "J_meV": 5.3}, {"pair": "Ni1–Ni2", "distance_Å": 3.82, "neighbours": 1, "spins": "parallel", "J_meV": 13.9}, {"pair": "Ni1–Ni2", "distance_Å": 4.12, "neighbours": 1, "spins": "opposed", "J_meV": -7.9}, {"pair": "Ni1–Ni1", "distance_Å": 4.9, "neighbours": 2, "spins": "parallel", "J_meV": -0.8}, {"pair": "Ni1–Ni1", "distance_Å": 5.08, "neighbours": 2, "spins": "opposed", "J_meV": 0.7}, {"pair": "Ni1–Ni1", "distance_Å": 5.46, "neighbours": 2, "spins": "parallel", "J_meV": 0.5}, {"pair": "Ni1–Ni1", "distance_Å": 5.61, "neighbours": 2, "spins": "opposed", "J_meV": -0.9}, {"pair": "Ni2–Ni2", "distance_Å": 5.61, "neighbours": 2, "spins": "opposed", "J_meV": 0.8}]}, "ground_state": {"method": "r²SCAN+U", "program": "dft", "energy_above_hull_meV_per_atom": 80, "magnetic_order": "antiferromagnetic"}, "notes_on_the_results": {"notes": ["They are fitted to E = −Σ J e·e over pairs of unit vectors, so a positive J favours parallel spins. There are 16 couplings, out to 5.6 Å, which take in those of longer bonds. Of the couplings, 5 are too small to tell from none, and taken as none. The fit misses the energies by 0.19 meV per spin, where those energies span 37 meV per spin. With only 7 of the couplings it misses by 0.49, so the others may be standing in for something else, and the results are rough.", "All of one atom's couplings add up to: Ni1 +37.2, Ni2 +35.8 meV. In such a sum each counts as positive where it favours this order. In the model, parallel spins lie 14 meV per spin above this order, with the structure held.", "In the model this order is stable against every small turn, so no spiral, canting or other order lies lower.", "With the same couplings, quantum spins that all had one S would have mean-field and Curie–Weiss temperatures (S + 1)/S times as large as these classical ones. But the model's moments differ in size, and if the real spins do too, no such factor holds."]}, "run_times": {"this_property": ["r²SCAN+U single point, 28 runs (spin-polarised): from 15 s (20 atoms, 90 k-points) to 48 s (20 atoms, 108 k-points) on 16 vCPUs, summing to 13 min.", "UppASD, classical Heisenberg Monte Carlo temperature scan with the model's ground state and spin waves (4 spins and 22 couplings per cell, supercells of some thousands of spins): 19 s on 16 vCPUs (AMD EPYC).", "Together these used 3.4 vCPU-hours."]}}